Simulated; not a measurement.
{"material": "amorphous Si₀.₈Al₀.₂O₀.₇₆N₀.₇₆ on GaN", "family": "amorphous insulators on GaN and silicon carbide", "design": {"channel": "GaN", "host": "Si", "guest": "Al", "share": 0.2, "nitrogen": 0.5}, "what": "one periodic stack of amorphous Si₀.₈Al₀.₂O₀.₇₆N₀.₇₆ and GaN(0001), with two interfaces", "formula": "Al11Ga120H18N165O46Si44", "method": "Quenched from the melt with the learned potential PET-MAD, and partly relaxed in r²SCAN with the channel's inner planes held. The barriers use this stack's line-up, HSE06 edges for the channel, and dielectric-dependent PBE0 edges for the vibrating glass. The channel is two mirrored halves, whose backs are capped with hydrogen and face each other across a gap.", "check_against_measurements": {"summary": "Barriers for holes were compared with 18 photoemission values from three groups, mostly of simple oxides on GaN. A change of insulator within one group's values was 0.63 eV off, against 1.03 eV for predicting no change, but among the metal oxides alone it was hardly better than predicting no change. Barriers for electrons failed the same check (1.6 eV off, no better than no change), and oxynitrides, the interface's own dipole and the other properties are unchecked.", "properties": {"barrier for holes": {"bar": "missed, with an error in a change of 0.63 eV, where 0.5 was allowed and predicting no change gives 1.03", "least_change_taken_as_resolved": "0.65 eV"}}, "failed": {"barrier for electrons": "an error in a change of 1.63 eV, against a bar of 0.50 and 1.60 for predicting no change"}}, "known_limit": "Against 12 measured cases on GaN and SiC, ten of this method's conduction edges were within about 0.8 eV, as often high as low. MgO's was about 3 eV too low, and that of an oxide of Al and Ti 1.5 eV too high. So a change in the barrier for electrons between insulators was no better than predicting none.", "caveats": ["By our own rule, a cell is partly crystallised if its cations' strongest Bragg peak is over half a perfect crystal's. Glassy ones have 0.15 to 0.4 of it, and some lie between.", "The hybrid's gaps of these glasses can miss those of real films by about 2 eV either way. Silica's is 9.9 eV against a measured 8.9 (Afanas'ev and Stesmans, 2000), and MgO's barriers on GaN are 2.3 eV for holes and 0.1 for electrons, against a measured 1.2 and 2.8 (Supardan and colleagues, 2019)."], "against_photoemission": "This very pair wasn't compared. In the check's SiO₂ on GaN, the barrier for holes is within 0.1 eV of the median of 2 series of measurements (whose values span 1.2 eV). In the check's Si₃N₄ on GaN, the barrier for holes is 0.53 eV above one group's measured value. Nitrogen moves the valence edge, and this design may miss by another amount.", "quench_ps": 13.8, "partly_crystallised": false, "strongest_bragg_peak_of_the_cations": 0.151, "barriers_ev": {"electrons": 2.543, "holes": 0.419}, "r2scan_gap_at_one_k_point_ev": 1.074, "largest_force_left_ev_angstrom": 0.059, "structure_from_learned_potential": {"lattice_angstrom": [[9.567, 5.524, 0.0], [-9.567, 5.524, 0.0], [0.0, 0.0, 47.748]], "sites_fractional": [["Ga", 0.0052, 0.5062, 0.5856], ["Ga", 0.1816, 0.8382, 0.5876], ["Ga", 0.0039, 0.9987, 0.5882], ["Ga", 0.1588, 0.3288, 0.5843], ["Ga", 0.3476, 0.6623, 0.5876], ["Ga", 0.3351, 0.1663, 0.589], ["Ga", 0.5027, 0.4909, 0.5862], ["Ga", 0.6695, 0.8265, 0.5889], ["Ga", 0.5232, 0.0055, 0.5886], ["Ga", 0.6657, 0.3313, 0.5867], ["Ga", 0.8365, 0.6687, 0.5866], ["Ga", 0.8441, 0.1682, 0.5897], ["N", 0.18, 0.6716, 0.5742], ["N", 0.3489, 0.0043, 0.576], ["N", 0.1641, 0.1643, 0.574], ["N", 0.3332, 0.4908, 0.5736], ["N", 0.5073, 0.8333, 0.5742], ["N", 0.4984, 0.3263, 0.5727], ["N", 0.6681, 0.6636, 0.5732], ["N", 0.8363, 0.9972, 0.5759], ["N", 0.6809, 0.1733, 0.5734], ["N", 0.8339, 0.5015, 0.5743], ["N", 0.0116, 0.8367, 0.5752], ["N", 0.9999, 0.3368, 0.5721], ["Ga", 0.1689, 0.6676, 0.5333], ["Ga", 0.3365, 0.0012, 0.5341], ["Ga", 0.1664, 0.166, 0.5329], ["Ga", 0.3335, 0.4993, 0.5327], ["Ga", 0.501, 0.8337, 0.5335], ["Ga", 0.4995, 0.3323, 0.5326], ["Ga", 0.6666, 0.6668, 0.5329], ["Ga", 0.8332, 0.9999, 0.534], ["Ga", 0.6688, 0.1678, 0.5332], ["Ga", 0.8327, 0.4997, 0.5332], ["Ga", 0.0018, 0.8342, 0.5334], ["Ga", 0.999, 0.3331, 0.5321], ["N", 0.0, 0.5, 0.5198], ["N", 0.1667, 0.8333, 0.5198], ["N", 0.0, 0.0, 0.5198], ["N", 0.1667, 0.3333, 0.5198], ["N", 0.3333, 0.6667, 0.5198], ["N", 0.3333, 0.1667, 0.5198], ["N", 0.5, 0.5, 0.5198], ["N", 0.6667, 0.8333, 0.5198], ["N", 0.5, 0.0, 0.5198], ["N", 0.6667, 0.3333, 0.5198], ["N", 0.8333, 0.6667, 0.5198], ["N", 0.8333, 0.1667, 0.5198], ["Ga", 0.0, 0.5, 0.4788], ["Ga", 0.1667, 0.8333, 0.4788], ["Ga", 0.0, 0.0, 0.4788], ["Ga", 0.1667, 0.3333, 0.4788], ["Ga", 0.3333, 0.6667, 0.4788], ["Ga", 0.3333, 0.1667, 0.4788], ["Ga", 0.5, 0.5, 0.4788], ["Ga", 0.6667, 0.8333, 0.4788], ["Ga", 0.5, 0.0, 0.4788], ["Ga", 0.6667, 0.3333, 0.4788], ["Ga", 0.8333, 0.6667, 0.4788], ["Ga", 0.8333, 0.1667, 0.4788], ["N", 0.1667, 0.6667, 0.4654], ["N", 0.3333, 1.0, 0.4654], ["N", 0.1667, 0.1667, 0.4654], ["N", 0.3333, 0.5, 0.4654], ["N", 0.5, 0.8333, 0.4654], ["N", 0.5, 0.3333, 0.4654], ["N", 0.6667, 0.6667, 0.4654], ["N", 0.8333, 1.0, 0.4654], ["N", 0.6667, 0.1667, 0.4654], ["N", 0.8333, 0.5, 0.4654], ["N", 0.0, 0.8333, 0.4654], ["N", 1.0, 0.3333, 0.4654], ["Ga", 0.1667, 0.6667, 0.4244], ["Ga", 0.3333, 1.0, 0.4244], ["Ga", 0.1667, 0.1667, 0.4244], ["Ga", 0.3333, 0.5, 0.4244], ["Ga", 0.5, 0.8333, 0.4244], ["Ga", 0.5, 0.3333, 0.4244], ["Ga", 0.6667, 0.6667, 0.4244], ["Ga", 0.8333, 1.0, 0.4244], ["Ga", 0.6667, 0.1667, 0.4244], ["Ga", 0.8333, 0.5, 0.4244], ["Ga", 0.0, 0.8333, 0.4244], ["Ga", 1.0, 0.3333, 0.4244], ["N", 0.0, 0.5, 0.411], ["N", 0.1667, 0.8333, 0.411], ["N", 0.0, 0.0, 0.411], ["N", 0.1667, 0.3333, 0.411], ["N", 0.3333, 0.6667, 0.411], ["N", 0.3333, 0.1667, 0.411], ["N", 0.5, 0.5, 0.411], ["N", 0.6667, 0.8333, 0.411], ["N", 0.5, 0.0, 0.411], ["N", 0.6667, 0.3333, 0.411], ["N", 0.8333, 0.6667, 0.411], ["N", 0.8333, 0.1667, 0.411], ["Ga", 0.0, 0.5, 0.37], ["Ga", 0.1667, 0.8333, 0.37], ["Ga", 0.0, 0.0, 0.37], ["Ga", 0.1667, 0.3333, 0.37], ["Ga", 0.3333, 0.6667, 0.37], ["Ga", 0.3333, 0.1667, 0.37], ["Ga", 0.5, 0.5, 0.37], ["Ga", 0.6667, 0.8333, 0.37], ["Ga", 0.5, 0.0, 0.37], ["Ga", 0.6667, 0.3333, 0.37], ["Ga", 0.8333, 0.6667, 0.37], ["Ga", 0.8333, 0.1667, 0.37], ["N", 0.1667, 0.6667, 0.3566], ["N", 0.3333, 1.0, 0.3566], ["N", 0.1667, 0.1667, 0.3566], ["N", 0.3333, 0.5, 0.3566], ["N", 0.5, 0.8333, 0.3566], ["N", 0.5, 0.3333, 0.3566], ["N", 0.6667, 0.6667, 0.3566], ["N", 0.8333, 1.0, 0.3566], ["N", 0.6667, 0.1667, 0.3566], ["N", 0.8333, 0.5, 0.3566], ["N", 0.0, 0.8333, 0.3566], ["N", 1.0, 0.3333, 0.3566], ["H", 0.3333, 1.0, 0.3353], ["H", 0.1667, 0.1667, 0.3353], ["H", 0.3333, 0.5, 0.3353], ["H", 0.5, 0.8333, 0.3353], ["H", 0.6667, 0.6667, 0.3353], ["H", 0.6667, 0.1667, 0.3353], ["H", 0.8333, 0.5, 0.3353], ["H", 0.0, 0.8333, 0.3353], ["H", 1.0, 0.3333, 0.3353], ["Ga", 0.9937, 0.5038, 0.0027], ["Ga", 0.1675, 0.8336, 0.0054], ["Ga", 0.015, 0.0031, 0.9998], ["Ga", 0.1636, 0.3324, 0.0017], ["Ga", 0.3325, 0.6622, 0.0013], ["Ga", 0.3386, 0.1675, 0.9994], ["Ga", 0.4989, 0.495, 0.0013], ["Ga", 0.6571, 0.8274, 0.9972], ["Ga", 0.4935, 0.9903, 0.0009], ["Ga", 0.6671, 0.331, 0.9931], ["Ga", 0.8256, 0.6647, 0.0002], ["Ga", 0.8322, 0.1644, 0.9973], ["N", 0.1673, 0.6663, 0.0145], ["N", 0.3324, 0.0013, 0.0141], ["N", 0.1724, 0.1716, 0.0147], ["N", 0.3323, 0.4964, 0.0146], ["N", 0.4988, 0.8288, 0.0153], ["N", 0.5067, 0.3338, 0.0137], ["N", 0.6619, 0.667, 0.0138], ["N", 0.8375, 0.998, 0.0094], ["N", 0.6644, 0.1635, 0.0098], ["N", 0.8247, 0.4962, 0.0137], ["N", 0.9978, 0.8297, 0.0136], ["N", 0.9938, 0.3329, 0.0128], ["Ga", 0.1675, 0.6661, 0.0555], ["Ga", 0.3346, 0.0018, 0.0552], ["Ga", 0.1684, 0.1677, 0.0549], ["Ga", 0.3339, 0.4995, 0.0549], ["Ga", 0.5006, 0.8326, 0.055], ["Ga", 0.5021, 0.3339, 0.054], ["Ga", 0.6656, 0.6671, 0.0542], ["Ga", 0.8332, 0.9991, 0.0529], ["Ga", 0.6668, 0.1681, 0.0528], ["Ga", 0.8301, 0.4986, 0.0541], ["Ga", 0.9982, 0.8324, 0.0549], ["Ga", 0.999, 0.3328, 0.0543], ["N", 0.0, 0.5, 0.0678], ["N", 0.1667, 0.8333, 0.0678], ["N", 0.0, 0.0, 0.0678], ["N", 0.1667, 0.3333, 0.0678], ["N", 0.3333, 0.6667, 0.0678], ["N", 0.3333, 0.1667, 0.0678], ["N", 0.5, 0.5, 0.0678], ["N", 0.6667, 0.8333, 0.0678], ["N", 0.5, 0.0, 0.0678], ["N", 0.6667, 0.3333, 0.0678], ["N", 0.8333, 0.6667, 0.0678], ["N", 0.8333, 0.1667, 0.0678], ["Ga", 0.0, 0.5, 0.1088], ["Ga", 0.1667, 0.8333, 0.1088], ["Ga", 0.0, 0.0, 0.1088], ["Ga", 0.1667, 0.3333, 0.1088], ["Ga", 0.3333, 0.6667, 0.1088], ["Ga", 0.3333, 0.1667, 0.1088], ["Ga", 0.5, 0.5, 0.1088], ["Ga", 0.6667, 0.8333, 0.1088], ["Ga", 0.5, 0.0, 0.1088], ["Ga", 0.6667, 0.3333, 0.1088], ["Ga", 0.8333, 0.6667, 0.1088], ["Ga", 0.8333, 0.1667, 0.1088], ["N", 0.1667, 0.6667, 0.1222], ["N", 0.3333, 1.0, 0.1222], ["N", 0.1667, 0.1667, 0.1222], ["N", 0.3333, 0.5, 0.1222], ["N", 0.5, 0.8333, 0.1222], ["N", 0.5, 0.3333, 0.1222], ["N", 0.6667, 0.6667, 0.1222], ["N", 0.8333, 1.0, 0.1222], ["N", 0.6667, 0.1667, 0.1222], ["N", 0.8333, 0.5, 0.1222], ["N", 0.0, 0.8333, 0.1222], ["N", 1.0, 0.3333, 0.1222], ["Ga", 0.1667, 0.6667, 0.1632], ["Ga", 0.3333, 1.0, 0.1632], ["Ga", 0.1667, 0.1667, 0.1632], ["Ga", 0.3333, 0.5, 0.1632], ["Ga", 0.5, 0.8333, 0.1632], ["Ga", 0.5, 0.3333, 0.1632], ["Ga", 0.6667, 0.6667, 0.1632], ["Ga", 0.8333, 1.0, 0.1632], ["Ga", 0.6667, 0.1667, 0.1632], ["Ga", 0.8333, 0.5, 0.1632], ["Ga", 0.0, 0.8333, 0.1632], ["Ga", 1.0, 0.3333, 0.1632], ["N", 0.0, 0.5, 0.1766], ["N", 0.1667, 0.8333, 0.1766], ["N", 0.0, 0.0, 0.1766], ["N", 0.1667, 0.3333, 0.1766], ["N", 0.3333, 0.6667, 0.1766], ["N", 0.3333, 0.1667, 0.1766], ["N", 0.5, 0.5, 0.1766], ["N", 0.6667, 0.8333, 0.1766], ["N", 0.5, 0.0, 0.1766], ["N", 0.6667, 0.3333, 0.1766], ["N", 0.8333, 0.6667, 0.1766], ["N", 0.8333, 0.1667, 0.1766], ["Ga", 0.0, 0.5, 0.2176], ["Ga", 0.1667, 0.8333, 0.2176], ["Ga", 0.0, 0.0, 0.2176], ["Ga", 0.1667, 0.3333, 0.2176], ["Ga", 0.3333, 0.6667, 0.2176], ["Ga", 0.3333, 0.1667, 0.2176], ["Ga", 0.5, 0.5, 0.2176], ["Ga", 0.6667, 0.8333, 0.2176], ["Ga", 0.5, 0.0, 0.2176], ["Ga", 0.6667, 0.3333, 0.2176], ["Ga", 0.8333, 0.6667, 0.2176], ["Ga", 0.8333, 0.1667, 0.2176], ["N", 0.1667, 0.6667, 0.231], ["N", 0.3333, 1.0, 0.231], ["N", 0.1667, 0.1667, 0.231], ["N", 0.3333, 0.5, 0.231], ["N", 0.5, 0.8333, 0.231], ["N", 0.5, 0.3333, 0.231], ["N", 0.6667, 0.6667, 0.231], ["N", 0.8333, 1.0, 0.231], ["N", 0.6667, 0.1667, 0.231], ["N", 0.8333, 0.5, 0.231], ["N", 0.0, 0.8333, 0.231], ["N", 1.0, 0.3333, 0.231], ["H", 0.3333, 1.0, 0.2523], ["H", 0.1667, 0.1667, 0.2523], ["H", 0.3333, 0.5, 0.2523], ["H", 0.5, 0.8333, 0.2523], ["H", 0.6667, 0.6667, 0.2523], ["H", 0.6667, 0.1667, 0.2523], ["H", 0.8333, 0.5, 0.2523], ["H", 0.0, 0.8333, 0.2523], ["H", 1.0, 0.3333, 0.2523], ["O", 0.602, 0.2534, 0.8489], ["N", 0.1758, 0.8179, 0.8823], ["O", 0.8326, 0.2196, 0.8407], ["Si", 0.6562, 0.9344, 0.647], ["O", 0.3415, 0.266, 0.8249], ["Al", 0.3439, 0.9377, 0.7416], ["O", 0.4567, 0.2131, 0.9656], ["Si", 0.7431, 0.9238, 0.6927], ["N", 0.2269, 0.5244, 0.7095], ["O", 0.4031, 0.1048, 0.7259], ["Si", 0.9047, 0.3508, 0.8144], ["O", 0.8146, 0.316, 0.6576], ["Si", 0.6551, 0.6441, 0.7994], ["O", 0.8496, 0.7026, 0.6242], ["O", 0.7016, 0.4934, 0.8685], ["N", 0.9538, 0.5158, 0.7002], ["N", 0.2876, 0.2498, 0.9285], ["Al", 0.2689, 0.1608, 0.6594], ["N", 0.4759, 0.4757, 0.9593], ["O", 0.182, 0.7283, 0.9322], ["N", 0.0983, 0.2505, 0.8397], ["N", 0.7548, 0.3768, 0.9523], ["O", 0.0037, 0.5743, 0.9658], ["N", 0.4315, 0.4395, 0.872], ["Si", 0.0207, 0.2463, 0.9403], ["Si", 0.984, 0.5908, 0.8298], ["Al", 0.5021, 0.1901, 0.6942], ["Si", 0.9232, 0.9313, 0.8043], ["Si", 0.2462, 0.6167, 0.7404], ["Al", 0.2093, 0.6538, 0.6356], ["O", 0.5265, 0.6029, 0.6725], ["Si", 0.1648, 0.0814, 0.937], ["Si", 0.1141, 0.548, 0.6887], ["Si", 0.5058, 0.6326, 0.6385], ["N", 0.2521, 0.4977, 0.7654], ["Si", 0.8932, 0.9689, 0.9], ["N", 0.051, 0.7167, 0.8072], ["Si", 0.3766, 0.2409, 0.7433], ["Al", 0.3402, 0.2569, 0.892], ["Si", 0.3536, 0.6018, 0.7941], ["N", 0.0323, 0.5206, 0.6242], ["N", 0.4422, 0.8553, 0.9154], ["N", 0.3591, 0.6374, 0.6279], ["N", 0.8017, 0.7927, 0.6824], ["N", 0.5253, 0.3515, 0.7562], ["Si", 0.9232, 0.1359, 0.8433], ["Si", 0.1639, 0.7385, 0.7833], ["O", 0.3025, 0.7184, 0.7927], ["O", 0.9488, 0.6284, 0.8603], ["N", 0.0283, 0.8196, 0.6682], ["Si", 0.8609, 0.5566, 0.9477], ["Si", 0.8247, 0.2975, 0.9317], ["N", 0.7119, 0.5034, 0.6676], ["Al", 0.6819, 0.1747, 0.8682], ["Si", 0.9759, 0.3704, 0.6408], ["Al", 0.399, 0.7626, 0.6944], ["N", 0.9764, 0.959, 0.7702], ["O", 0.5259, 0.3428, 0.9107], ["O", 0.9694, 0.9784, 0.6316], ["O", 0.6741, 0.3104, 0.7047], ["Al", 0.1263, 0.5607, 0.9427], ["O", 0.9046, 0.0657, 0.8732], ["Si", 0.7915, 0.4185, 0.6842], ["Si", 0.1866, 0.1531, 0.8363], ["N", 0.5906, 0.4968, 0.8212], ["Si", 0.1475, 0.0022, 0.7798], ["O", 0.8542, 0.1829, 0.9556], ["N", 0.9484, 0.2989, 0.7849], ["N", 0.3119, 0.625, 0.9608], ["O", 0.7893, 0.9754, 0.724], ["Si", 0.9835, 0.1223, 0.6505], ["Si", 0.3214, 0.4776, 0.95], ["Si", 0.0838, 0.3519, 0.765], ["O", 0.3425, 0.5197, 0.9169], ["O", 0.0347, 0.9946, 0.7125], ["N", 0.7974, 0.6534, 0.9614], ["O", 0.5544, 0.1078, 0.6703], ["N", 0.6471, 0.7965, 0.6286], ["N", 0.0054, 0.3824, 0.9254], ["Si", 0.9582, 0.5933, 0.7329], ["N", 0.5989, 0.787, 0.959], ["Si", 0.1935, 0.8556, 0.6613], ["Al", 0.9563, 0.0415, 0.7392], ["N", 0.5752, 0.8648, 0.68], ["Si", 0.6628, 0.4973, 0.7478], ["Si", 0.1673, 0.4309, 0.8412], ["N", 0.3242, 0.5006, 0.8233], ["Si", 0.5941, 0.4888, 0.8907], ["O", 0.1379, 0.0263, 0.9692], ["N", 0.1632, 0.3411, 0.962], ["O", 0.7221, 0.8954, 0.905], ["Si", 0.2775, 0.8579, 0.913], ["Si", 0.1558, 0.9623, 0.8865], ["Al", 0.6451, 0.6568, 0.9465], ["O", 0.794, 0.7762, 0.8129], ["O", 0.6014, 0.9938, 0.8693], ["N", 0.1296, 0.1999, 0.6711], ["N", 0.1014, 0.0099, 0.8153], ["N", 0.973, 0.2302, 0.6246], ["N", 0.6112, 0.2938, 0.6252], ["O", 0.2197, 0.5007, 0.8722], ["N", 0.8203, 0.4444, 0.8191], ["O", 0.8108, 0.4943, 0.747], ["Si", 0.5706, 0.8725, 0.8915], ["Si", 0.5698, 0.3979, 0.645], ["O", 0.2126, 0.8211, 0.6277], ["Si", 0.4256, 0.4299, 0.8331], ["N", 0.9715, 0.8677, 0.8913], ["O", 0.7058, 0.6248, 0.7695], ["O", 0.3137, 0.2877, 0.7175], ["N", 0.2226, 0.1156, 0.8692], ["Si", 0.9916, 0.7157, 0.8888], ["N", 0.101, 0.6235, 0.7522], ["O", 0.6518, 0.5737, 0.7184], ["O", 0.4496, 0.2866, 0.669], ["O", 0.6426, 0.6176, 0.9107], ["O", 0.0601, 0.2464, 0.7376], ["N", 0.2251, 0.7186, 0.6741], ["O", 0.4259, 0.9086, 0.9672], ["O", 0.9159, 0.6052, 0.915], ["N", 0.0544, 0.4786, 0.8302], ["O", 0.524, 0.6735, 0.7924], ["O", 0.2695, 0.1398, 0.6239], ["Si", 0.6443, 0.182, 0.6434], ["O", 0.2855, 0.0125, 0.673], ["O", 0.7419, 0.2295, 0.9029], ["O", 0.4935, 0.7139, 0.8767], ["O", 0.2517, 0.1545, 0.7658], ["O", 0.9689, 0.741, 0.724], ["N", 0.2412, 0.9992, 0.9189], ["N", 0.2265, 0.9063, 0.7701], ["Si", 0.8996, 0.8174, 0.6476], ["Al", 0.1832, 0.3146, 0.7043], ["Si", 0.4543, 0.7994, 0.9496], ["Si", 0.4478, 0.3176, 0.9433], ["Si", 0.6777, 0.4148, 0.8376], ["O", 0.0811, 0.419, 0.6676], ["N", 0.6369, 0.0468, 0.6244], ["O", 0.8634, 0.0262, 0.8181], ["N", 0.366, 0.79, 0.7308], ["Si", 0.3742, 0.5569, 0.8843], ["N", 0.0096, 0.0886, 0.926], ["Si", 0.6671, 0.6104, 0.6861], ["N", 0.5155, 0.4914, 0.6255], ["N", 0.8184, 0.038, 0.6652], ["Si", 0.9695, 0.8417, 0.7]]}, "structure_after_r2scan": {"lattice_angstrom": [[9.567, 5.524, 0.0], [-9.567, 5.524, 0.0], [0.0, 0.0, 47.748]], "sites_fractional": [["Ga", 0.0021, 0.505, 0.5859], ["Ga", 0.1791, 0.8377, 0.5881], ["Ga", 0.0031, 0.9989, 0.5891], ["Ga", 0.1607, 0.3308, 0.5838], ["Ga", 0.3445, 0.6628, 0.5878], ["Ga", 0.3325, 0.1653, 0.5893], ["Ga", 0.5017, 0.4913, 0.5863], ["Ga", 0.6668, 0.8254, 0.5894], ["Ga", 0.5209, 0.0043, 0.5889], ["Ga", 0.6623, 0.3295, 0.5872], ["Ga", 0.8346, 0.6685, 0.5869], ["Ga", 0.8438, 0.1683, 0.5898], ["N", 0.177, 0.6711, 0.5744], ["N", 0.3468, 0.0034, 0.5762], ["N", 0.1626, 0.1646, 0.574], ["N", 0.3338, 0.4933, 0.5734], ["N", 0.5055, 0.8329, 0.5742], ["N", 0.4958, 0.3255, 0.5728], ["N", 0.6672, 0.6638, 0.5732], ["N", 0.835, 0.9964, 0.5762], ["N", 0.6798, 0.1726, 0.5738], ["N", 0.831, 0.5005, 0.5744], ["N", 0.0099, 0.8369, 0.5755], ["N", 0.0001, 0.337, 0.5722], ["Ga", 0.1688, 0.6678, 0.5335], ["Ga", 0.3363, 0.0011, 0.5344], ["Ga", 0.1662, 0.1658, 0.5331], ["Ga", 0.3337, 0.4996, 0.5327], ["Ga", 0.5009, 0.8338, 0.5336], ["Ga", 0.4991, 0.3321, 0.5328], ["Ga", 0.6667, 0.6669, 0.5331], ["Ga", 0.8331, 0.9996, 0.5344], ["Ga", 0.6688, 0.1678, 0.5335], ["Ga", 0.8322, 0.4997, 0.5334], ["Ga", 0.0018, 0.8344, 0.5337], ["Ga", 0.9989, 0.3333, 0.5323], ["N", 0.0, 0.5, 0.5198], ["N", 0.1667, 0.8333, 0.5198], ["N", 0.0, 0.0, 0.5198], ["N", 0.1667, 0.3333, 0.5198], ["N", 0.3333, 0.6667, 0.5198], ["N", 0.3333, 0.1667, 0.5198], ["N", 0.5, 0.5, 0.5198], ["N", 0.6667, 0.8333, 0.5198], ["N", 0.5, 0.0, 0.5198], ["N", 0.6667, 0.3333, 0.5198], ["N", 0.8333, 0.6667, 0.5198], ["N", 0.8333, 0.1667, 0.5198], ["Ga", 0.0, 0.5, 0.4788], ["Ga", 0.1667, 0.8333, 0.4788], ["Ga", 0.0, 0.0, 0.4788], ["Ga", 0.1667, 0.3333, 0.4788], ["Ga", 0.3333, 0.6667, 0.4788], ["Ga", 0.3333, 0.1667, 0.4788], ["Ga", 0.5, 0.5, 0.4788], ["Ga", 0.6667, 0.8333, 0.4788], ["Ga", 0.5, 0.0, 0.4788], ["Ga", 0.6667, 0.3333, 0.4788], ["Ga", 0.8333, 0.6667, 0.4788], ["Ga", 0.8333, 0.1667, 0.4788], ["N", 0.1667, 0.6667, 0.4654], ["N", 0.3333, 1.0, 0.4654], ["N", 0.1667, 0.1667, 0.4654], ["N", 0.3333, 0.5, 0.4654], ["N", 0.5, 0.8333, 0.4654], ["N", 0.5, 0.3333, 0.4654], ["N", 0.6667, 0.6667, 0.4654], ["N", 0.8333, 1.0, 0.4654], ["N", 0.6667, 0.1667, 0.4654], ["N", 0.8333, 0.5, 0.4654], ["N", 0.0, 0.8333, 0.4654], ["N", 1.0, 0.3333, 0.4654], ["Ga", 0.1667, 0.6667, 0.4244], ["Ga", 0.3333, 1.0, 0.4244], ["Ga", 0.1667, 0.1667, 0.4244], ["Ga", 0.3333, 0.5, 0.4244], ["Ga", 0.5, 0.8333, 0.4244], ["Ga", 0.5, 0.3333, 0.4244], ["Ga", 0.6667, 0.6667, 0.4244], ["Ga", 0.8333, 1.0, 0.4244], ["Ga", 0.6667, 0.1667, 0.4244], ["Ga", 0.8333, 0.5, 0.4244], ["Ga", 0.0, 0.8333, 0.4244], ["Ga", 1.0, 0.3333, 0.4244], ["N", 0.0, 0.5, 0.411], ["N", 0.1667, 0.8333, 0.411], ["N", 0.0, 0.0, 0.411], ["N", 0.1667, 0.3333, 0.411], ["N", 0.3333, 0.6667, 0.411], ["N", 0.3333, 0.1667, 0.411], ["N", 0.5, 0.5, 0.411], ["N", 0.6667, 0.8333, 0.411], ["N", 0.5, 0.0, 0.411], ["N", 0.6667, 0.3333, 0.411], ["N", 0.8333, 0.6667, 0.411], ["N", 0.8333, 0.1667, 0.411], ["Ga", 0.0, 0.5, 0.37], ["Ga", 0.1667, 0.8333, 0.37], ["Ga", 0.0, 0.0, 0.37], ["Ga", 0.1667, 0.3333, 0.37], ["Ga", 0.3333, 0.6667, 0.37], ["Ga", 0.3333, 0.1667, 0.37], ["Ga", 0.5, 0.5, 0.37], ["Ga", 0.6667, 0.8333, 0.37], ["Ga", 0.5, 0.0, 0.37], ["Ga", 0.6667, 0.3333, 0.37], ["Ga", 0.8333, 0.6667, 0.37], ["Ga", 0.8333, 0.1667, 0.37], ["N", 0.1667, 0.6667, 0.3566], ["N", 0.3333, 1.0, 0.3566], ["N", 0.1667, 0.1667, 0.3566], ["N", 0.3333, 0.5, 0.3566], ["N", 0.5, 0.8333, 0.3566], ["N", 0.5, 0.3333, 0.3566], ["N", 0.6667, 0.6667, 0.3566], ["N", 0.8333, 1.0, 0.3566], ["N", 0.6667, 0.1667, 0.3566], ["N", 0.8333, 0.5, 0.3566], ["N", 0.0, 0.8333, 0.3566], ["N", 1.0, 0.3333, 0.3566], ["H", 0.3333, 1.0, 0.3353], ["H", 0.1667, 0.1667, 0.3353], ["H", 0.3333, 0.5, 0.3353], ["H", 0.5, 0.8333, 0.3353], ["H", 0.6667, 0.6667, 0.3353], ["H", 0.6667, 0.1667, 0.3353], ["H", 0.8333, 0.5, 0.3353], ["H", 0.0, 0.8333, 0.3353], ["H", 1.0, 0.3333, 0.3353], ["Ga", 0.9922, 0.5051, 0.0026], ["Ga", 0.166, 0.8347, 0.0041], ["Ga", 0.0136, 0.0038, 0.9997], ["Ga", 0.1619, 0.3329, 0.0016], ["Ga", 0.3297, 0.6624, 0.0009], ["Ga", 0.3387, 0.1693, 0.9995], ["Ga", 0.4969, 0.496, 0.001], ["Ga", 0.6545, 0.8279, 0.997], ["Ga", 0.4912, 0.9902, 0.0008], ["Ga", 0.6678, 0.3329, 0.9933], ["Ga", 0.8235, 0.6657, 0.0002], ["Ga", 0.8309, 0.1657, 0.9972], ["N", 0.1659, 0.668, 0.0144], ["N", 0.3308, 0.0019, 0.0141], ["N", 0.1724, 0.1726, 0.0146], ["N", 0.3305, 0.4972, 0.0146], ["N", 0.4965, 0.8288, 0.0153], ["N", 0.5073, 0.336, 0.0135], ["N", 0.6598, 0.6678, 0.0139], ["N", 0.8362, 0.9993, 0.0094], ["N", 0.6627, 0.1637, 0.0098], ["N", 0.8237, 0.4974, 0.0139], ["N", 0.9967, 0.8304, 0.0136], ["N", 0.992, 0.3339, 0.0129], ["Ga", 0.1674, 0.6666, 0.0553], ["Ga", 0.334, 0.0016, 0.055], ["Ga", 0.1683, 0.1678, 0.0547], ["Ga", 0.3337, 0.4997, 0.0548], ["Ga", 0.5003, 0.8324, 0.0549], ["Ga", 0.5024, 0.3344, 0.0538], ["Ga", 0.6652, 0.6671, 0.0542], ["Ga", 0.8331, 0.9994, 0.0527], ["Ga", 0.6666, 0.168, 0.0527], ["Ga", 0.83, 0.4988, 0.0541], ["Ga", 0.9983, 0.8325, 0.0547], ["Ga", 0.9985, 0.3328, 0.0542], ["N", 0.0, 0.5, 0.0678], ["N", 0.1667, 0.8333, 0.0678], ["N", 0.0, 0.0, 0.0678], ["N", 0.1667, 0.3333, 0.0678], ["N", 0.3333, 0.6667, 0.0678], ["N", 0.3333, 0.1667, 0.0678], ["N", 0.5, 0.5, 0.0678], ["N", 0.6667, 0.8333, 0.0678], ["N", 0.5, 0.0, 0.0678], ["N", 0.6667, 0.3333, 0.0678], ["N", 0.8333, 0.6667, 0.0678], ["N", 0.8333, 0.1667, 0.0678], ["Ga", 0.0, 0.5, 0.1088], ["Ga", 0.1667, 0.8333, 0.1088], ["Ga", 0.0, 0.0, 0.1088], ["Ga", 0.1667, 0.3333, 0.1088], ["Ga", 0.3333, 0.6667, 0.1088], ["Ga", 0.3333, 0.1667, 0.1088], ["Ga", 0.5, 0.5, 0.1088], ["Ga", 0.6667, 0.8333, 0.1088], ["Ga", 0.5, 0.0, 0.1088], ["Ga", 0.6667, 0.3333, 0.1088], ["Ga", 0.8333, 0.6667, 0.1088], ["Ga", 0.8333, 0.1667, 0.1088], ["N", 0.1667, 0.6667, 0.1222], ["N", 0.3333, 1.0, 0.1222], ["N", 0.1667, 0.1667, 0.1222], ["N", 0.3333, 0.5, 0.1222], ["N", 0.5, 0.8333, 0.1222], ["N", 0.5, 0.3333, 0.1222], ["N", 0.6667, 0.6667, 0.1222], ["N", 0.8333, 1.0, 0.1222], ["N", 0.6667, 0.1667, 0.1222], ["N", 0.8333, 0.5, 0.1222], ["N", 0.0, 0.8333, 0.1222], ["N", 1.0, 0.3333, 0.1222], ["Ga", 0.1667, 0.6667, 0.1632], ["Ga", 0.3333, 1.0, 0.1632], ["Ga", 0.1667, 0.1667, 0.1632], ["Ga", 0.3333, 0.5, 0.1632], ["Ga", 0.5, 0.8333, 0.1632], ["Ga", 0.5, 0.3333, 0.1632], ["Ga", 0.6667, 0.6667, 0.1632], ["Ga", 0.8333, 1.0, 0.1632], ["Ga", 0.6667, 0.1667, 0.1632], ["Ga", 0.8333, 0.5, 0.1632], ["Ga", 0.0, 0.8333, 0.1632], ["Ga", 1.0, 0.3333, 0.1632], ["N", 0.0, 0.5, 0.1766], ["N", 0.1667, 0.8333, 0.1766], ["N", 0.0, 0.0, 0.1766], ["N", 0.1667, 0.3333, 0.1766], ["N", 0.3333, 0.6667, 0.1766], ["N", 0.3333, 0.1667, 0.1766], ["N", 0.5, 0.5, 0.1766], ["N", 0.6667, 0.8333, 0.1766], ["N", 0.5, 0.0, 0.1766], ["N", 0.6667, 0.3333, 0.1766], ["N", 0.8333, 0.6667, 0.1766], ["N", 0.8333, 0.1667, 0.1766], ["Ga", 0.0, 0.5, 0.2176], ["Ga", 0.1667, 0.8333, 0.2176], ["Ga", 0.0, 0.0, 0.2176], ["Ga", 0.1667, 0.3333, 0.2176], ["Ga", 0.3333, 0.6667, 0.2176], ["Ga", 0.3333, 0.1667, 0.2176], ["Ga", 0.5, 0.5, 0.2176], ["Ga", 0.6667, 0.8333, 0.2176], ["Ga", 0.5, 0.0, 0.2176], ["Ga", 0.6667, 0.3333, 0.2176], ["Ga", 0.8333, 0.6667, 0.2176], ["Ga", 0.8333, 0.1667, 0.2176], ["N", 0.1667, 0.6667, 0.231], ["N", 0.3333, 1.0, 0.231], ["N", 0.1667, 0.1667, 0.231], ["N", 0.3333, 0.5, 0.231], ["N", 0.5, 0.8333, 0.231], ["N", 0.5, 0.3333, 0.231], ["N", 0.6667, 0.6667, 0.231], ["N", 0.8333, 1.0, 0.231], ["N", 0.6667, 0.1667, 0.231], ["N", 0.8333, 0.5, 0.231], ["N", 0.0, 0.8333, 0.231], ["N", 1.0, 0.3333, 0.231], ["H", 0.3333, 1.0, 0.2523], ["H", 0.1667, 0.1667, 0.2523], ["H", 0.3333, 0.5, 0.2523], ["H", 0.5, 0.8333, 0.2523], ["H", 0.6667, 0.6667, 0.2523], ["H", 0.6667, 0.1667, 0.2523], ["H", 0.8333, 0.5, 0.2523], ["H", 0.0, 0.8333, 0.2523], ["H", 1.0, 0.3333, 0.2523], ["O", 0.5939, 0.25, 0.849], ["N", 0.1689, 0.8171, 0.883], ["O", 0.8263, 0.2182, 0.8412], ["Si", 0.6451, 0.9294, 0.6476], ["O", 0.3354, 0.2644, 0.8251], ["Al", 0.3356, 0.9345, 0.7421], ["O", 0.4469, 0.2099, 0.9653], ["Si", 0.731, 0.9187, 0.6933], ["N", 0.2158, 0.5195, 0.7101], ["O", 0.3933, 0.1016, 0.7262], ["Si", 0.8981, 0.3481, 0.8146], ["O", 0.8033, 0.312, 0.6579], ["Si", 0.6474, 0.6426, 0.7994], ["O", 0.8414, 0.6999, 0.6243], ["O", 0.695, 0.4893, 0.8686], ["N", 0.9423, 0.5106, 0.7006], ["N", 0.2819, 0.2523, 0.9285], ["Al", 0.257, 0.1548, 0.6593], ["N", 0.4709, 0.4741, 0.9594], ["O", 0.1793, 0.7331, 0.9335], ["N", 0.0923, 0.2491, 0.8399], ["N", 0.7494, 0.3771, 0.9526], ["O", 0.9983, 0.5747, 0.966], ["N", 0.4266, 0.4386, 0.8722], ["Si", 0.0153, 0.2468, 0.9402], ["Si", 0.9773, 0.5886, 0.8301], ["Al", 0.4902, 0.1861, 0.6945], ["Si", 0.9152, 0.929, 0.8047], ["Si", 0.2362, 0.6128, 0.741], ["Al", 0.1997, 0.6485, 0.6363], ["O", 0.5158, 0.5974, 0.6727], ["Si", 0.1585, 0.0824, 0.9369], ["Si", 0.1029, 0.5427, 0.6895], ["Si", 0.4967, 0.6284, 0.6389], ["N", 0.2421, 0.4927, 0.7658], ["Si", 0.8864, 0.9684, 0.9001], ["N", 0.0438, 0.7151, 0.8077], ["Si", 0.367, 0.2372, 0.7435], ["Al", 0.3346, 0.2569, 0.8919], ["Si", 0.3452, 0.5986, 0.7941], ["N", 0.0235, 0.5161, 0.6244], ["N", 0.4365, 0.8555, 0.9155], ["N", 0.3505, 0.6344, 0.6278], ["N", 0.7904, 0.7878, 0.6828], ["N", 0.5143, 0.3484, 0.757], ["Si", 0.9175, 0.135, 0.8435], ["Si", 0.1544, 0.7354, 0.7836], ["O", 0.2937, 0.7149, 0.7924], ["O", 0.9423, 0.6262, 0.8607], ["N", 0.0161, 0.8132, 0.6686], ["Si", 0.8561, 0.5574, 0.9477], ["Si", 0.8186, 0.2979, 0.9317], ["N", 0.7011, 0.4994, 0.6678], ["Al", 0.6771, 0.1743, 0.8679], ["Si", 0.9646, 0.3662, 0.6413], ["Al", 0.3877, 0.7577, 0.695], ["N", 0.9665, 0.955, 0.7705], ["O", 0.5204, 0.3416, 0.9108], ["O", 0.9588, 0.9743, 0.6322], ["O", 0.662, 0.3059, 0.7048], ["Al", 0.1213, 0.5632, 0.9424], ["O", 0.898, 0.0657, 0.8736], ["Si", 0.7801, 0.4146, 0.6847], ["Si", 0.1802, 0.1513, 0.8364], ["N", 0.5843, 0.4954, 0.8212], ["Si", 0.1381, 0.9989, 0.7799], ["O", 0.8491, 0.1838, 0.9558], ["N", 0.9402, 0.2925, 0.7853], ["N", 0.3063, 0.6226, 0.9606], ["O", 0.7772, 0.9696, 0.7245], ["Si", 0.9718, 0.1177, 0.6513], ["Si", 0.3155, 0.4742, 0.9495], ["Si", 0.0754, 0.3456, 0.7653], ["O", 0.3417, 0.5239, 0.917], ["O", 0.0228, 0.9891, 0.7127], ["N", 0.7922, 0.6534, 0.9615], ["O", 0.5427, 0.1037, 0.6707], ["N", 0.6381, 0.7925, 0.6289], ["N", 0.9998, 0.3843, 0.9261], ["Si", 0.9468, 0.5877, 0.7335], ["N", 0.593, 0.7849, 0.9591], ["Si", 0.1816, 0.8499, 0.6617], ["Al", 0.9451, 0.036, 0.7395], ["N", 0.5635, 0.8593, 0.6803], ["Si", 0.6523, 0.4934, 0.7484], ["Si", 0.1609, 0.4295, 0.8415], ["N", 0.3178, 0.4996, 0.8236], ["Si", 0.5884, 0.4867, 0.8905], ["O", 0.1287, 0.0234, 0.9688], ["N", 0.1572, 0.3398, 0.9621], ["O", 0.715, 0.895, 0.9052], ["Si", 0.2718, 0.8592, 0.9133], ["Si", 0.1494, 0.9622, 0.8867], ["Al", 0.6399, 0.6558, 0.9462], ["O", 0.785, 0.7743, 0.8134], ["O", 0.5948, 0.9934, 0.8693], ["N", 0.1195, 0.1961, 0.6711], ["N", 0.0942, 0.0088, 0.8154], ["N", 0.96, 0.2252, 0.6253], ["N", 0.6017, 0.2896, 0.6253], ["O", 0.2143, 0.4985, 0.8726], ["N", 0.8138, 0.4417, 0.8194], ["O", 0.7987, 0.4881, 0.7472], ["Si", 0.5644, 0.8723, 0.8913], ["Si", 0.5597, 0.3938, 0.6453], ["O", 0.2022, 0.816, 0.6281], ["Si", 0.4191, 0.4284, 0.8329], ["N", 0.9649, 0.8667, 0.8915], ["O", 0.6996, 0.6231, 0.7698], ["O", 0.3057, 0.2831, 0.7172], ["N", 0.2166, 0.1151, 0.8694], ["Si", 0.9852, 0.7154, 0.8888], ["N", 0.0901, 0.6193, 0.7525], ["O", 0.6398, 0.5692, 0.7188], ["O", 0.4384, 0.2813, 0.6686], ["O", 0.6381, 0.6151, 0.9107], ["O", 0.0502, 0.2412, 0.7375], ["N", 0.2137, 0.7137, 0.6745], ["O", 0.4206, 0.9058, 0.9676], ["O", 0.9116, 0.6044, 0.9152], ["N", 0.0474, 0.4761, 0.8305], ["O", 0.5156, 0.6704, 0.7922], ["O", 0.2573, 0.1311, 0.6237], ["Si", 0.6327, 0.1768, 0.6438], ["O", 0.2735, 0.0074, 0.6731], ["O", 0.7361, 0.2279, 0.9031], ["O", 0.488, 0.7139, 0.8767], ["O", 0.24, 0.151, 0.7655], ["O", 0.9559, 0.7348, 0.7244], ["N", 0.236, 0.0006, 0.9191], ["N", 0.2173, 0.9031, 0.7702], ["Si", 0.888, 0.8126, 0.6482], ["Al", 0.1736, 0.3099, 0.7048], ["Si", 0.4486, 0.7976, 0.9493], ["Si", 0.4417, 0.3164, 0.9431], ["Si", 0.67, 0.4114, 0.8374], ["O", 0.0694, 0.4147, 0.668], ["N", 0.6244, 0.041, 0.625], ["O", 0.8561, 0.0241, 0.8186], ["N", 0.3566, 0.7862, 0.7312], ["Si", 0.3697, 0.5562, 0.8841], ["N", 0.0034, 0.0893, 0.926], ["Si", 0.6559, 0.6054, 0.6866], ["N", 0.5065, 0.4879, 0.6256], ["N", 0.8067, 0.0321, 0.6657], ["Si", 0.9574, 0.8358, 0.7005]]}, "definitions": "The barrier for holes is the channel's valence edge less the insulator's, and that for electrons is the insulator's conduction edge less the channel's. By our own rule, the glass's valence edge passes over one filled level for every 20 anions, which in oxides usually puts it 0.2 to 0.7 eV under the highest, and with nitrogen can put it further. Its conduction edge passes over up to as many empty levels that are spread over fewer than ten atoms.", "run_times": ["r²SCAN and HSE06 on the channel's crystal (4 atoms): 11 s on 16 vCPUs (Intel Xeon).", "melt, quench and vibrations of the glass with PET-MAD, 6 runs (126 atoms): 1,090 to 1,171 s each on 4 vCPUs (Intel Xeon).", "r²SCAN relaxation of the glass in the DFT code, 5 runs (126 atoms): 115 to 308 s each on 16 vCPUs (AMD EPYC, Intel Xeon).", "levels of the glass in the DFT code, once with HSE06 and twice with dielectric-dependent PBE0, 5 runs (126 atoms): 149 to 231 s each on 16 vCPUs (AMD EPYC).", "r²SCAN relaxation of the glass in the DFT code, with no result: 765 s on 16 vCPUs (Intel Xeon).", "melt and quench of the insulator on the channel with PET-MAD, 10 runs (314 atoms): 1,015 to 2,697 s each on 16 vCPUs (AMD EPYC, Intel Xeon).", "r²SCAN relaxation of the stack in the DFT code, 10 runs (404 atoms): 300 to 1,037 s each on 16 vCPUs (AMD EPYC, Intel Xeon)."]}